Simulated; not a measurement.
{"formula": "Hf5Mn4Fe", "space_group": "P4/mmm", "property": "relaxed structure and formation energy", "method": {"name": "r²SCAN", "program": "our DFT code", "known_error": "On magnetic metals in our tests, it missed measured formation enthalpies by 0.08 eV per atom and volumes by 2% on average. Its competing phases and elements may have used any of our builds. Put on one zero, their energies agreed within 0.13 meV per atom in nine of ten, but about one magnetic run in fifty ended in another state."}, "notes": ["A learned potential took the relaxation's first steps, and DFT finished it. No distortion of lower symmetry was looked for, except any that an order of spins or orbitals brings, so the crystal may be unstable against one.", "The values with spin–orbit coupling rest on a further run, with no atom moved and the spins started along c. All the others leave it out. In our tests on six compounds, our DFT code and VASP differed by 0.01 eV per atom on average in the coupling's effect on the formation energy.", "The hull is built from a list of measured and predicted phases of these elements, in the same method. Most of those were relaxed by a learned potential and then loosely by DFT, which in a few left the potential's cell as it was.", "In our tests the cohesive energies of 22 transition metals missed by 0.4 eV per atom on average, and a compound carries its elements' errors in proportion.", "The states at the Fermi level are averaged over about 0.1 eV.", "A label such as Hf1 counts that element's sites, in the structure's order.", "Our list of phases has no other structure of this formula, so none was compared.", "r²SCAN puts the magnetic metals Cr, Fe and Co too low in energy beside many of their compounds, so one that has been made can seem unstable, most of all where that element is among its competing phases. In our tests, the formation energies of CoSb, Co₂P, Zr₂Co, HfCo₂, FeGe, FeSi and Cr₃Si lay about 0.1 to 0.2 eV per atom above measured ones, but those of Pt's alloys with Cr or Fe (CrPt₃, FePt, FePt₃ and Fe₃Pt) lay about as far below.", "r²SCAN can give a metal moments that are too large, or that the real one lacks, and can choose the wrong order.", "r²SCAN's large moments on Mn made several metals' volumes over 5% too large in our tests."], "caution": "Some of these results are doubtful; see the notes after them.", "values": {"formation_energy_eV_per_atom": -0.028, "energy_above_hull_meV_per_atom": 125, "cohesive_energy_eV_per_atom": 4.97, "band_gap_eV": 0.0, "states_at_fermi_level_per_eV_per_atom": 0.86, "unenhanced_sommerfeld_coefficient_mJ_per_K2_per_mol_of_atoms": 2.03, "density_g_per_cm3": 11.5, "volume_Å3_per_atom": 16.86, "magnetic_order": "antiferromagnetic", "kind_of_order_is_decided_in_this_method": false, "net_moment_μB_per_formula_unit": 0.0, "formation_energy_with_spin_orbit_eV_per_atom": -0.039, "band_gap_with_spin_orbit_eV": 0.0, "states_at_fermi_level_with_spin_orbit_per_eV_per_atom": 0.87, "dimensions_of_bonding": 3, "is_polar": false, "nearest_neighbours_Å": {"Hf–Fe": 2.72, "Hf–Mn": 2.82}, "neighbours": {"Hf1": "8 Mn at 2.82 Å and 6 Hf (4 at 3.18 and 2 at 3.40 Å)", "Hf2": "8 Mn at 2.82 Å and 6 Hf (4 at 3.18, 1 at 3.39 and 1 at 3.40 Å)", "Hf3": "4 Fe at 2.72 Å, 4 Mn at 2.82 Å and 6 Hf (1 at 3.07, 4 at 3.18 and 1 at 3.39 Å)", "Mn1": "8 Hf at 2.82 Å and 4 Mn at 3.18 Å", "Mn2": "8 Hf at 2.82 Å, 4 Mn at 3.18 Å and 1 Fe at 3.23 Å", "Fe": "8 Hf at 2.72 Å, 4 Fe at 3.18 Å and 2 Mn at 3.23 Å"}, "lowest_mixture_of_other_formulas": [{"formula": "HfMn2", "space_group": "P6_3/mmc", "share_of_atoms": 0.6, "formation_energy_eV_per_atom": -0.192, "structure_is_from": "the Materials Project"}, {"formula": "Hf", "share_of_atoms": 0.25}, {"formula": "HfFe2", "space_group": "Fd-3m", "share_of_atoms": 0.15, "formation_energy_eV_per_atom": -0.256, "structure_is_from": "the Materials Project"}], "energy_above_that_mixture_meV_per_atom": 125}, "structure": {"cell": {"a": 3.183, "c": 16.644}, "sites": [["Hf", "1a", 0, 0, 0], ["Hf", "2g", 0, 0, 0.2041], ["Hf", "2g", 0, 0, 0.4078], ["Mn", "2h", 0.5, 0.5, 0.1023], ["Mn", "2h", 0.5, 0.5, 0.3059], ["Fe", "1d", 0.5, 0.5, 0.5]], "relaxed_in": "r²SCAN", "before_relaxation": {"source": "a calculated one from the Alexandria database", "space_group": "P4/mmm", "cell": {"a": 3.158, "c": 15.828}, "sites": [["Hf", "1a", 0, 0, 0], ["Hf", "2g", 0, 0, 0.2011], ["Hf", "2g", 0, 0, 0.4009], ["Mn", "2h", 0.5, 0.5, 0.1], ["Mn", "2h", 0.5, 0.5, 0.3006], ["Fe", "1d", 0.5, 0.5, 0.5]]}}, "notes_on_the_results": {"notes": ["The formation energy is relative to hcp Hf, antiferromagnetic δ-Mn (lower in r²SCAN than its usual form) and ferromagnetic bcc Fe.", "The magnetic order is undecided, since the lowest states are too close to rank with confidence."]}, "run_times": {"relaxation_and_ground_state": ["The learned potential PET-OMat, first guess at the structure, which DFT may not use (10 atoms): 8 s on 4 vCPUs (Intel Xeon).", "Our DFT code, r²SCAN single point, 2 runs (10 atoms, spin-polarised): 1.9 min (256 k-points, light settings) and 6.1 min (50 k-points) on 4 vCPUs (Intel Xeon).", "Our DFT code, r²SCAN single point, 2 runs (20 atoms, 144 k-points, spin-polarised, light settings): 7.0 to 9.7 min each on 16 vCPUs.", "Our DFT code, r²SCAN relaxation, with its SCF unconverged (10 atoms, 288 k-points, spin-polarised): 73 s on 16 vCPUs (AMD EPYC).", "Our DFT code, r²SCAN relaxation (10 atoms, 288 k-points, spin-polarised, 12 steps): 19 min on 16 vCPUs (AMD EPYC).", "Our DFT code, r²SCAN single point, 16 runs (10 atoms, spin-polarised): from 28 s (288 k-points, light settings) to 1.9 min (484 k-points) on 4 vCPUs (Intel Xeon), summing to 20 min.", "Our DFT code, r²SCAN single point, 23 runs (20 atoms, spin-polarised): from 13 s (128 k-points, light settings) to 3.3 min (242 k-points) on 16 vCPUs, summing to 17 min.", "Our DFT code, r²SCAN relaxation, 3 runs (spin-polarised): from 18 s (10 atoms, 256 k-points, 7 steps) to 86 s (20 atoms, 128 k-points, 12 steps) on 16 vCPUs, summing to 3.1 min.", "Our DFT code, r²SCAN single point with band energies (20 atoms, 242 k-points, bands at 113 k-points, spin-polarised): 69 s on 16 vCPUs (AMD EPYC).", "Our DFT code, r²SCAN single point with density of states (20 atoms, 81 k-points, 648-point k-mesh for the density of states, spin-polarised): 34 s on 16 vCPUs (AMD EPYC).", "Our DFT code, r²SCAN+SOC single point with density of states (20 atoms, 81 k-points, 648-point k-mesh for the density of states): 2.6 min on 16 vCPUs (AMD EPYC).", "Together these used 18 vCPU-hours."]}}